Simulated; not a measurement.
{"formula": "Na3CoIn3O8", "space_group": "R-3m", "property": "magnetic ground state among collinear orders", "method": {"name": "r²SCAN+U (U = 2.3 eV on Co)", "program": "dft", "known_error": "On oxides and halides with a U in our tests, it told rightly whether a magnet has a net moment or is an antiferromagnet in 158 of 184, missed measured ordered moments by 0.3 μB on average, and gave an order to 10 of 11 that really have none. Its competing phases and elements may have used any of our builds. Put on one zero, their energies agreed within 0.13 meV per atom in nine of ten, but about one magnetic run in fifty ended in another state."}, "notes": ["The moments are spins alone, and a site's is that within a sphere whose radius is about 0.4 of its atom's shortest bond.", "A label such as O2 counts that element's sites, in the structure's order.", "In our tests on oxides, the gap in r²SCAN with a U missed measured ones by 0.5 eV on average, and was about as often too wide as too narrow."], "caution": "Some of these results are doubtful; see the notes after them.", "values": {"magnetic_order": "ferromagnetic", "kind_of_order_is_decided_in_this_method": false, "net_moment_μB_per_formula_unit": 1.0, "magnetisation_T": 0.062, "site_moments_μB": {"Co": 1.15, "O2": -0.04}, "list_of_orders": [{"order": "spins opposed in 2/3 of the Co–Co pairs at 6.32 Å and 2/3 at 6.54 Å", "energy_meV_per_magnetic_atom": -0.3}, {"order": "spins opposed in 2/3 of the Co–Co pairs at 6.32 Å and 1/3 at 6.54 Å", "energy_meV_per_magnetic_atom": -0.2}, {"order": "spins opposed in none of the Co–Co pairs at 6.32 Å and all at 6.54 Å", "energy_meV_per_magnetic_atom": -0.1}, {"order": "parallel spins", "energy_meV_per_magnetic_atom": 0}]}, "structure": {"cell": {"a": 6.316, "c": 16.278}, "sites": [["Na", "9d", 0.5, 0, 0.5], ["Co", "3a", 0, 0, 0], ["In", "9e", 0.5, 0, 0], ["O", "6c", 0, 0, 0.262], ["O", "18h", 0.1481, 0.8519, 0.0646]], "relaxed_in": "r²SCAN+U (U = 2.3 eV on Co)", "starting_structure": "a calculated one from the Alexandria database"}, "ground_state": {"method": "r²SCAN+U", "program": "dft", "energy_above_hull_meV_per_atom": 51}, "notes_on_the_results": {"notes": ["By their coarse meshes of k-points, the list's energies can be several meV off.", "The lowest orders that were compared lie within 1 meV per magnetic atom of each other, so in this method the crystal would order only below about 10 K, if at all, unless other pairs of spins couple more strongly.", "The magnetic order is undecided, since the lowest states are too close to rank with confidence. One of them has opposed spins and no net moment, and the values are for another.", "No state is clearly lower than this one, of those found from nine collinear starts. The list's distances and energies, per Co, are from rougher runs with fewer k-points, on the structure relaxed from parallel spins. With the full k-points, and relaxed only where that promised a gain, the best other state lies 0.3 meV per Co lower. That is so slight that parallel spins are shown by convention. The gap depends on the order: in r²SCAN+U and on the same k-points, another state, with opposed spins and no net moment, has a gap that is 0.17 eV wider. In the rougher runs, an opposed order at −0.2 meV per Co has a gap in r²SCAN+U that is 0.26 eV wider than parallel spins'. The list leaves out the state without moments, which lies at +852.", "The electrons with a U may settle in several states, and this is the lowest that a search found in this cell. With parallel spins, the high-spin state, with moments of up to 3.3 μB, lies 78 meV per atom higher."]}}